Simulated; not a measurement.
{"property": "hyperfine couplings of a paramagnetic defect, as ESR and ENDOR would see them", "host": "β-Ga₂O₃", "formula": "Ga2O3", "defect": "Fe on a site of Ga next to S on a site of O", "symbol": "Fe_Ga–S_O", "charge": 2, "spin_S": "5/2", "lies_on": "site 1 of O's 3 kinds (3 Ga at a mean 1.91 Å in the crystal) and site 2 of Ga's 2 kinds (6 O at a mean 2.00 Å in the crystal)", "method": "Every coupling is calculated by DFT, and not measured, in the plane-wave PAW program VASP 6.6.1 (a patched build), with the tensors as in Szász, Hornos, Marsman and Gali (Phys. Rev. B 88, 075202). Each is under its method's name: the screened hybrid HSE06; DD-PBE0, an unscreened hybrid with a share of 1/ε∞ = 0.265 of exact exchange (with ε∞ from r²SCAN in our DFT code); the meta-GGA r²SCAN; or the GGA PBEsol. With less exact exchange a trapped carrier tends to spread further. The cell has 170 sites, on r²SCAN's lattice from our DFT code, with the Γ point alone, a cutoff of 405 eV and the PAW files Fe_pv, Ga_d_GW, O and S_GW. The starting structure and the spin came from an earlier search over sites, shapes and spins, in r²SCAN and HSE06 in our DFT code. HSE06 relaxed it at that spin, aiming at forces under 0.05 eV/Å. Each method was then made self-consistent at that one structure and spin, from HSE06's orbitals. The contact term includes VASP's perturbative term for the core's polarisation at Fe and O, which VASP finds with a GGA's potential in every method. It leaves out the frozen core's polarisation at Ga and S. No zero-field splitting is given, since this method can't give one for spins on heavier atoms or on separate anions. The calculation is scalar-relativistic, with no spin–orbit coupling, and so has no g shift and no orbital term. It has no vibrations either. Nuclear spins, moments and abundances are from EasySpin's table, after Stone (IAEA INDC(NDS)-0658 and 0650).", "lab_check": "For transition-metal guests' own nuclei, the method missed its check against 28 measured couplings: HSE06's median error in a coupling's size was 39%, with 8 within 30%. DD-PBE0's was 39%, r²SCAN's 51% and PBEsol's 48%. Even the 16 d³ and d⁵ ions of V to Fe, which have little orbital moment, were all too small in size in HSE06, by 30 to 57%. The 5 d⁷ and d⁸ ions of Co, Ni and Cu, whose orbital term is left out, were all too large, by 15 to 216%. For nuclei other than transition-metal guests' own, the method passed its check against 73 measured couplings of 45 centres: HSE06's median error in a coupling's size was 7%, with 65 within 30%. DD-PBE0's was 7%, r²SCAN's 10% and PBEsol's 19%. HSE06's median error in 16 measured quadrupole couplings' sizes was 8%, and 58 of 71 centres had the point group of their source's model. Signs weren't checked, and many of the measured values were read from abstracts or from others' tables. Another 8 measured centres have no finished calculation.", "known_error": "In tests in HSE06 on a few centres, the largest coupling of the atom with the most spin changed by up to 7% in a cell twice as large (5 centres, in SiC, AlN, Si₃N₄ and HfO₂), by up to 3% with a higher cutoff and finer grids (9 centres), and by under 1% when relaxed further (10). In the first two of those tests, weaker couplings changed by up to 11% and 6%. All of those were at the Γ point. For five more centres in smaller cells of InGaZnO₄, In₂O₃ and ZnO, three of them at a mean-value point, the higher cutoff and finer grids changed none by over 4%. In narrower gaps the spin reaches further, and the errors are larger: for Se⁺ in Si, in PBEsol, 512 sites on a mesh changed the nearest Si's coupling by about 20%, and a weaker one by over a factor of two. Each PAW file was tested on a few small radicals or free ions, against all-electron X2C in PySCF in the same functional, with the coupling's operator by our own code. Each isotope below has VASP's error in a for the worst test with s-like spin, and for the worst with pure p or d spin, whose a comes from polarisation alone, where there was such a test. Those errors are percentages of the all-electron HSE06 value, and a positive one lies on the side away from zero. With p or d spin, much of r²SCAN's and PBEsol's difference from HSE06 in a is this error in the core's treatment, so b and the atoms' spins compare the functionals more fairly. The field gradients weren't tested in that way. Quadrupole couplings of B, Zn, Ga, Ge and In may be somewhat off. Searching 61 defects again, with three times the random moves, found a lower state at 7 of their 183 stable charges (4%).", "definitions": "Couplings are for H = S·A·I, with the state's whole spin S, and include the sign of the isotope's magnetic moment. The isotropic part a is the contact term. The axial part b is half of the dipolar principal value of largest size, so an axial tensor has a + 2b along its axis and a − b across it. At g = 2, 28.0 MHz splits a line by 1 mT. Vzz is the electric field gradient's principal value of largest size, and η is |Vxx − Vyy|/|Vzz|. In the methods other than HSE06, b and Vzz are from the principal values whose axes lie nearest to HSE06's. An atom's spin is the net spin, in electrons, of all the space that is nearer to it than to any other atom, so a vacancy's is shared among its neighbours. The parts by angular momentum are those within its PAW sphere, which misses much of a diffuse orbital and can take in some of a neighbour's. Places are in Å from the defect's middle. They and the axes are in the Cartesian frame of the primitive cell below. A small v is a vacancy.", "notes": ["Spin lies in the d shell of Fe. Except in high-spin d⁵ and octahedral d³, the missing orbital term can change its couplings by up to a factor of three, or even their sign."], "structure_in_HSE06": {"in_words": "One S lies 0.65 Å from a 3-fold site of O, with 1 O at 1.67 Å, 2 Ga at 2.25 to 2.37 Å and 1 Fe at 2.63 Å. One Fe lies on a 6-fold site of Ga, with 5 O at 1.94 to 2.10 Å and 1 S at 2.63 Å. Those two atoms are 2.63 Å apart. Of the host's other atoms, these have drawn apart: Ga–O from 1.94 to 2.97 Å.", "atoms_as_element_x_y_z_spin": ["S 0.44 -0.95 -0.80 0.05", "Fe -0.44 0.95 0.80 4.26", "O 1.84 -1.71 -1.29 0.03", "O -0.08 2.34 -0.49 0.14", "O -2.29 0.76 0.26 0.12", "O -0.61 2.38 2.12 0.14", "O 1.49 0.83 1.39 0.10", "O -0.60 -0.74 2.04 0.07", "Ga -0.72 -0.75 -2.72 0.00", "Ga -0.50 -2.40 0.82 0.00"]}, "spin_on_all_atoms_by_element": {"HSE06": {"Fe": 4.26, "Ga": 0.03, "O": 0.66, "S": 0.05}, "DD-PBE0": {"Fe": 4.27, "Ga": 0.03, "O": 0.65, "S": 0.05}, "r²SCAN": {"Fe": 4.12, "Ga": 0.04, "O": 0.77, "S": 0.07}, "PBEsol": {"Fe": 3.96, "Ga": 0.07, "O": 0.89, "S": 0.09}}, "isotopes": {"⁵⁷Fe": {"I": "1/2", "γ/2π_MHz/T": 1.379, "natural_abundance_percent": 2.119, "tests_on_radicals": {"with pure d spin": {"all_electron_a_in_HSE06_MHz": -40.0, "VASP's_error_percent": {"HSE06": -3, "r²SCAN": 23, "PBEsol": 2}}}}, "³³S": {"I": "3/2", "γ/2π_MHz/T": 3.272, "Q_barn": -0.0678, "natural_abundance_percent": 0.76, "tests_on_radicals": {"with s-like spin": {"all_electron_a_in_HSE06_MHz": 230, "VASP's_error_percent": {"HSE06": 1, "r²SCAN": -3, "PBEsol": 3}}, "with pure p spin": {"all_electron_a_in_HSE06_MHz": 34.3, "VASP's_error_percent": {"HSE06": -1, "r²SCAN": -18, "PBEsol": 18}}, "VASP's_error_in_b_in_HSE06_percent": 0}}, "¹⁷O": {"I": "5/2", "γ/2π_MHz/T": -5.774, "Q_barn": -0.0256, "natural_abundance_percent": 0.038, "tests_on_radicals": {"with s-like spin": {"all_electron_a_in_HSE06_MHz": -275, "VASP's_error_percent": {"HSE06": 3, "r²SCAN": 15, "PBEsol": 6}}, "with pure p spin": {"all_electron_a_in_HSE06_MHz": -58.8, "VASP's_error_percent": {"HSE06": 5, "r²SCAN": 69, "PBEsol": 19}}, "VASP's_error_in_b_in_HSE06_percent": 2}}, "⁶⁹Ga": {"I": "3/2", "γ/2π_MHz/T": 10.248, "Q_barn": 0.171, "natural_abundance_percent": 60.108, "tests_on_radicals": {"with s-like spin": {"all_electron_a_in_HSE06_MHz": 1783, "VASP's_error_percent": {"HSE06": -1, "r²SCAN": -3, "PBEsol": 0}}, "with pure p spin": {"all_electron_a_in_HSE06_MHz": -310, "VASP's_error_percent": {"HSE06": 22, "r²SCAN": 31, "PBEsol": 5}}, "VASP's_error_in_b_in_HSE06_percent": -2}}}, "about_the_shells": "No symmetry was imposed on the runs. The approximate point group has those of the crystal's operations that keep the nearby atoms within 0.07 Å (0.2 Å in a flexible network, if its bonds match), and the main spins and their couplings within 15%, in HSE06 or on a mesh if one was run. Spins and tensors are averaged over it, since the supercell and its k-point often have less symmetry than the defect. Where they split like nuclei by more than that, the group found is too low. A shell is the nuclei of one element that lie about as far from the defect's middle and whose principal values match within about 5% of the largest, by symmetry or by chance. Its values are their mean, and its place, neighbours and axis are those of one of them. Only the defect's own atoms, those with the most spin and the most strongly coupled are given, and none that lies nearly as close to the defect's image in the next cell. The values are for one frozen structure, whose spin can be gathered on fewer atoms than ESR finds. A real centre that hops or tunnels between like distortions shows their average, and one on another of the host's sites may differ.", "approximate_point_group": "C1", "shells": [{"nucleus": "⁵⁷Fe", "count": 1, "role": "the defect's own and the one with the most spin in HSE06", "place_Å": "-0.44 0.95 0.80", "neighbours": "5 O at 1.94 to 2.10 Å and 1 S at 2.63 Å", "spin_on_each_atom": {"HSE06": 4.256, "DD-PBE0": 4.27, "r²SCAN": 4.125, "PBEsol": 3.96}, "spin_in_its_sphere_in_HSE06": {"s": 0.014, "p": 0.026, "d": 4.171}, "isotropic_a_MHz": {"HSE06": -19.5, "DD-PBE0": -19.9, "r²SCAN": -15.0, "PBEsol": -14.7}, "core's_part_of_a_in_HSE06_MHz": -29.5, "axial_b_MHz": {"HSE06": -0.14, "DD-PBE0": -0.14, "r²SCAN": -0.23, "PBEsol": -0.29}, "principal_values_in_HSE06_MHz": [-19.8, -19.5, -19.3], "axis_of_b_in_HSE06": "-0.50 0.67 0.55"}, {"nucleus": "³³S", "count": 1, "role": "the defect's own", "place_Å": "0.44 -0.95 -0.80", "from_the_nearest_atom_with_the_most_spin_Å": 2.63, "neighbours": "1 O at 1.67 Å, 2 Ga at 2.25 to 2.37 Å and 1 Fe at 2.63 Å", "spin_on_each_atom": {"HSE06": 0.051, "DD-PBE0": 0.05, "r²SCAN": 0.068, "PBEsol": 0.086}, "spin_in_its_sphere_in_HSE06": {"s": 0.012, "p": 0.032, "d": -0.001}, "isotropic_a_MHz": {"HSE06": 12.6, "DD-PBE0": 12.5, "r²SCAN": 15.2, "PBEsol": 15.5}, "axial_b_MHz": {"HSE06": 1.41, "DD-PBE0": 1.38, "r²SCAN": 1.77, "PBEsol": 1.86}, "principal_values_in_HSE06_MHz": [15.4, 11.6, 10.8], "axis_of_b_in_HSE06": "0.68 0.62 0.39", "quadrupole_coupling_eQVzz/h_MHz": {"HSE06": -55.0, "DD-PBE0": -55.2, "r²SCAN": -53.6, "PBEsol": -51.8}, "η_in_HSE06": 0.23}, {"nucleus": "¹⁷O", "count": 1, "place_Å": "-0.08 2.34 -0.49", "from_the_nearest_atom_with_the_most_spin_Å": 1.94, "neighbours": "2 Ga at 1.84 to 1.96 Å and 1 Fe at 1.94 Å", "spin_on_each_atom": {"HSE06": 0.145, "DD-PBE0": 0.143, "r²SCAN": 0.164, "PBEsol": 0.186}, "spin_in_its_sphere_in_HSE06": {"s": 0.009, "p": 0.116}, "isotropic_a_MHz": {"HSE06": -14.0, "DD-PBE0": -14.0, "r²SCAN": -16.1, "PBEsol": -13.8}, "core's_part_of_a_in_HSE06_MHz": 3.85, "axial_b_MHz": {"HSE06": -2.48, "DD-PBE0": -2.49, "r²SCAN": -2.41, "PBEsol": -1.95}, "principal_values_in_HSE06_MHz": [-18.9, -13.0, -9.96], "axis_of_b_in_HSE06": "0.29 0.75 -0.59", "quadrupole_coupling_eQVzz/h_MHz": {"HSE06": 4.54, "DD-PBE0": 4.54, "r²SCAN": 4.27, "PBEsol": 4.09}, "η_in_HSE06": 0.7}, {"nucleus": "¹⁷O", "count": 1, "place_Å": "-0.61 2.38 2.12", "from_the_nearest_atom_with_the_most_spin_Å": 1.95, "neighbours": "3 Ga at 1.88 to 2.11 Å and 1 Fe at 1.95 Å", "spin_on_each_atom": {"HSE06": 0.14, "DD-PBE0": 0.139, "r²SCAN": 0.154, "PBEsol": 0.164}, "spin_in_its_sphere_in_HSE06": {"s": 0.007, "p": 0.113}, "isotropic_a_MHz": {"HSE06": -11.6, "DD-PBE0": -11.7, "r²SCAN": -13.3, "PBEsol": -10.1}, "core's_part_of_a_in_HSE06_MHz": 3.81, "axial_b_MHz": {"HSE06": -3.59, "DD-PBE0": -3.58, "r²SCAN": -3.67, "PBEsol": -3.32}, "principal_values_in_HSE06_MHz": [-18.8, -8.32, -7.73], "axis_of_b_in_HSE06": "0.01 0.77 0.64", "quadrupole_coupling_eQVzz/h_MHz": {"HSE06": -2.43, "DD-PBE0": -2.42, "r²SCAN": -2.35, "PBEsol": -2.43}, "η_in_HSE06": 0.04}, {"nucleus": "¹⁷O", "count": 1, "place_Å": "-2.29 0.76 0.26", "from_the_nearest_atom_with_the_most_spin_Å": 1.94, "neighbours": "2 Ga at 1.85 to 1.87 Å and 1 Fe at 1.94 Å", "spin_on_each_atom": {"HSE06": 0.121, "DD-PBE0": 0.119, "r²SCAN": 0.141, "PBEsol": 0.165}, "spin_in_its_sphere_in_HSE06": {"s": 0.009, "p": 0.093}, "isotropic_a_MHz": {"HSE06": -14.9, "DD-PBE0": -14.8, "r²SCAN": -17.2, "PBEsol": -15.2}, "core's_part_of_a_in_HSE06_MHz": 3.05, "axial_b_MHz": {"HSE06": 1.69, "DD-PBE0": 1.67, "r²SCAN": 1.85, "PBEsol": 1.99}, "principal_values_in_HSE06_MHz": [-17.7, -15.4, -11.5], "axis_of_b_in_HSE06": "-0.02 0.98 -0.22", "quadrupole_coupling_eQVzz/h_MHz": {"HSE06": 5.81, "DD-PBE0": 5.81, "r²SCAN": 5.49, "PBEsol": 5.24}, "η_in_HSE06": 0.11}, {"nucleus": "¹⁷O", "count": 1, "place_Å": "1.49 0.83 1.39", "from_the_nearest_atom_with_the_most_spin_Å": 2.02, "neighbours": "3 Ga at 1.88 to 2.13 Å and 1 Fe at 2.02 Å", "spin_on_each_atom": {"HSE06": 0.098, "DD-PBE0": 0.097, "r²SCAN": 0.108, "PBEsol": 0.115}, "spin_in_its_sphere_in_HSE06": {"s": 0.007, "p": 0.078}, "isotropic_a_MHz": {"HSE06": -10.9, "DD-PBE0": -10.9, "r²SCAN": -12.3, "PBEsol": -10.9}, "core's_part_of_a_in_HSE06_MHz": 2.6, "axial_b_MHz": {"HSE06": -3.07, "DD-PBE0": -3.06, "r²SCAN": -3.21, "PBEsol": -3.09}, "principal_values_in_HSE06_MHz": [-17.0, -7.96, -7.69], "axis_of_b_in_HSE06": "0.92 -0.02 0.40", "quadrupole_coupling_eQVzz/h_MHz": {"HSE06": -2.78, "DD-PBE0": -2.78, "r²SCAN": -2.69, "PBEsol": -2.72}, "η_in_HSE06": 0.3}, {"nucleus": "¹⁷O", "count": 1, "place_Å": "-0.60 -0.74 2.04", "from_the_nearest_atom_with_the_most_spin_Å": 2.1, "neighbours": "3 Ga at 1.89 to 2.07 Å and 1 Fe at 2.10 Å", "spin_on_each_atom": {"HSE06": 0.074, "DD-PBE0": 0.073, "r²SCAN": 0.082, "PBEsol": 0.09}, "spin_in_its_sphere_in_HSE06": {"s": 0.005, "p": 0.057}, "isotropic_a_MHz": {"HSE06": -9.15, "DD-PBE0": -9.15, "r²SCAN": -10.6, "PBEsol": -9.31}, "core's_part_of_a_in_HSE06_MHz": 1.89, "axial_b_MHz": {"HSE06": -2.29, "DD-PBE0": -2.29, "r²SCAN": -2.34, "PBEsol": -2.18}, "principal_values_in_HSE06_MHz": [-13.7, -7.18, -6.54], "axis_of_b_in_HSE06": "0.03 0.82 -0.57", "quadrupole_coupling_eQVzz/h_MHz": {"HSE06": -2.24, "DD-PBE0": -2.24, "r²SCAN": -2.18, "PBEsol": -2.25}, "η_in_HSE06": 0.53}, {"nucleus": "⁶⁹Ga", "count": 1, "place_Å": "-0.54 2.32 -2.28", "from_the_nearest_atom_with_the_most_spin_Å": 3.37, "neighbours": "4 O at 1.84 to 1.86 Å", "spin_on_each_atom": {"HSE06": 0.007, "DD-PBE0": 0.007, "r²SCAN": 0.008, "PBEsol": 0.011}, "spin_in_its_sphere_in_HSE06": {"s": 0.002, "p": 0.004, "d": 0.002}, "isotropic_a_MHz": {"HSE06": 6.86, "DD-PBE0": 6.75, "r²SCAN": 8.88, "PBEsol": 12.0}, "axial_b_MHz": {"HSE06": 0.86, "DD-PBE0": 0.85, "r²SCAN": 0.9, "PBEsol": 1.0}, "principal_values_in_HSE06_MHz": [8.58, 6.26, 5.74], "axis_of_b_in_HSE06": "0.26 -0.02 0.96", "quadrupole_coupling_eQVzz/h_MHz": {"HSE06": -14.0, "DD-PBE0": -14.0, "r²SCAN": -13.7, "PBEsol": -13.7}, "η_in_HSE06": 0.94}], "agreement_between_methods": {"about": "Each is against HSE06. The overlap is 1 − Σ|s − s′|/Σ(|s| + |s′|) over all atoms, and is 1 where their spins are the same. The counts and the mean are over the shells above that have a principal value of 5 MHz or more in HSE06, and the mean is of the changes' sizes, in the principal value whose axis lies nearest to that of HSE06's largest. DD-PBE0 has nearly HSE06's share of exact exchange in this host, so their agreement is little test.", "DD-PBE0": {"overlap_of_the_atoms'_spins": 1.0, "shells_with_the_same_sign_of_a": "8 of 8", "same_strongest_shell": true, "mean_change_in_the_largest_principal_value_percent": 1}, "r²SCAN": {"overlap_of_the_atoms'_spins": 0.97, "shells_with_the_same_sign_of_a": "8 of 8", "same_strongest_shell": false, "mean_change_in_the_largest_principal_value_percent": 15}, "PBEsol": {"overlap_of_the_atoms'_spins": 0.94, "shells_with_the_same_sign_of_a": "8 of 8", "same_strongest_shell": false, "mean_change_in_the_largest_principal_value_percent": 17}}, "host_crystal": {"space_group": "C2/m", "primitive_cell_Å": ["0.0000 3.0398 0.0000", "-1.3888 0.0000 5.6410", "6.1283 -1.5199 0.0022"], "supercell_matrix": [[-2, -2, -1], [-4, 1, 0], [1, -1, -2]], "nearest_image_Å": 12.6}, "run_times": ["a rough start in PBEsol or PBEsol+U, an HSE06 relaxation, and the couplings in HSE06 and then in the three other methods, in VASP (170 atoms): 7,185 s on 32 vCPUs (AMD EPYC)."]}